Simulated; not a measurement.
{"film": "amorphous In–Zn oxide (In:Zn = 5:1)", "defect": "none", "method": "Plane-wave PAW DFT in VASP 6.6.1, with the potentials In_d, Ga_d_GW, Zn, O and H, at 450 eV, in a periodic amorphous cell of about 72 metal atoms, made self-consistent at the one k-point (¼, ¼, ¼). Each run begins with a rough one in PBEsol, which in a charged cell gives a BRMIX warning, as it starts from neutral atoms. Every run is a single point at a structure that r²SCAN relaxed in our DFT code, in a cell that a learned potential had quenched. The O K edge is the absorption of X-rays by one O's 1s electron, in the dipole approximation, as the mean of three polarisations. The cell is made self-consistent, without spin, with a whole 1s electron or half of one taken from that O and from the cell, in the meta-GGA r²SCAN or LAK. With that density held, the empty levels are found at four special k-points. A line's energy is its level, plus the cost in total energy of the whole hole in the same functional, plus one constant for each method, which puts crystalline ZnO's highest peak at 537.6 eV, the median of seven published spectra, which span 1.1 eV. Lines are Gaussians, 1 eV wide at half height, and there are no vibrations or excitations of a second electron. Everything is for 528 to 548 eV. The edge is where the cross-section first reaches 0.25 Mb, the mean energy is weighted by it, and a peak is a maximum that stands out by 3% of the highest. An initial-state shift is the depth of r²SCAN's 1s level with no hole, less the mean in the perfect cell. The O were drawn at random. In, Ga and Zn count as bonded to O within 2.65, 2.35 and 2.5 Å, and to H within 2.45, 2.2 and 2.25, and H to O within 1.3.", "film's_making": "The film is modelled by 7 cubic, periodic and stoichiometric cells of 174 atoms, with no surface and no hydrogen of their own. A learned potential cooled each from a melt, at 30 K/ps from 1,900 to 700 K, at no pressure. Most compositions were cooled more slowly, but those like this one then tend to crystallise. 1 more of this film's cells was dropped for beginning to crystallise. r²SCAN relaxed the cells to zero pressure, though a cube keeps a shear stress of about 1 GPa, and aged them: it put a vacancy (neutral, and +2) or a proton at each O, or a hydride beside each metal atom, relaxed, undid that and relaxed again, and kept any form that was over 0.04 eV lower with no O–O or metal–metal bond. A wider search can still find lower ones. A sputtered or ALD film isn't made so, and its structure may differ.", "known_errors": "At three sites in r²SCAN with a whole hole, a 3×3×3 mesh in place of the four k-points changed the cross-section by 1% on average, and moved the edge and peaks by at most 0.1 eV, though a faint peak can come or go. No larger cell was tried, and no second code has repeated a spectrum.", "lab_check": "Six measured peaks of crystalline β-Ga₂O₃, In₂O₃ and Mg(OH)₂ were compared with our nearest ones. On the scale that we had fixed beforehand, from the highest peaks of ZnO and MgO, r²SCAN's with a whole hole were 1.0 eV off on average, or 30% of the peaks' spacing, which misses our bar of 15%. That matched different peaks of MgO, so after seeing the spectra we set the scale here on ZnO alone. On it the miss is 0.5 eV (15%) with a whole hole in either functional, which is no fresh test. Half a hole does as well on the oxides, but gives no separate first peak in the hydroxide. The heights weren't checked, and we found no measured spectrum of a film like these or of a defect.", "summary_of": "O K edges", "density_g/cm³": 6.63, "cells": 7, "the edge of an O drawn at random, in eV": {"values": 56, "mean": {"r²SCAN, whole hole": 531.47, "r²SCAN, half a hole": 531.32, "LAK, whole hole": 531.43}, "standard_deviation": {"r²SCAN, whole hole": 0.28, "r²SCAN, half a hole": 0.31, "LAK, whole hole": 0.3}, "least": {"r²SCAN, whole hole": 530.79, "r²SCAN, half a hole": 530.52, "LAK, whole hole": 530.73}, "most": {"r²SCAN, whole hole": 532.02, "r²SCAN, half a hole": 532.0, "LAK, whole hole": 532.03}, "mean_by_the_atom's_neighbours,_or_for_a_hydroxyl's_H_by_its_O's": {"In2Zn2 (3 values)": {"r²SCAN, whole hole": 531.64, "r²SCAN, half a hole": 531.5, "LAK, whole hole": 531.57}, "In3 (17 values)": {"r²SCAN, whole hole": 531.23, "r²SCAN, half a hole": 531.08, "LAK, whole hole": 531.17}, "In3Zn (16 values)": {"r²SCAN, whole hole": 531.62, "r²SCAN, half a hole": 531.49, "LAK, whole hole": 531.58}, "In4 (18 values)": {"r²SCAN, whole hole": 531.59, "r²SCAN, half a hole": 531.42, "LAK, whole hole": 531.55}}}, "the mean energy of an O drawn at random, in eV": {"values": 56, "mean": {"r²SCAN, whole hole": 538.27, "r²SCAN, half a hole": 538.38, "LAK, whole hole": 538.25}, "standard_deviation": {"r²SCAN, whole hole": 0.25, "r²SCAN, half a hole": 0.26, "LAK, whole hole": 0.25}, "least": {"r²SCAN, whole hole": 537.8, "r²SCAN, half a hole": 537.79, "LAK, whole hole": 537.76}, "most": {"r²SCAN, whole hole": 538.81, "r²SCAN, half a hole": 538.91, "LAK, whole hole": 538.81}, "mean_by_the_atom's_neighbours,_or_for_a_hydroxyl's_H_by_its_O's": {"In2Zn2 (3 values)": {"r²SCAN, whole hole": 538.36, "r²SCAN, half a hole": 538.54, "LAK, whole hole": 538.32}, "In3 (17 values)": {"r²SCAN, whole hole": 538.26, "r²SCAN, half a hole": 538.34, "LAK, whole hole": 538.22}, "In3Zn (16 values)": {"r²SCAN, whole hole": 538.32, "r²SCAN, half a hole": 538.44, "LAK, whole hole": 538.3}, "In4 (18 values)": {"r²SCAN, whole hole": 538.2, "r²SCAN, half a hole": 538.3, "LAK, whole hole": 538.2}}}, "film's_spectrum,_as_the_mean_of_56_O": {"cross-section_in_Mb_at_every_0.5_eV_from_528_eV": {"r²SCAN, whole hole": "0.00 0.00 0.00 0.00 0.02 0.05 0.13 0.28 0.50 0.76 0.94 0.97 0.86 0.73 0.63 0.59 0.61 0.63 0.66 0.68 0.68 0.67 0.65 0.61 0.57 0.53 0.49 0.45 0.41 0.37 0.35 0.33 0.33 0.32 0.32 0.32 0.33 0.34 0.35 0.35 0.36", "r²SCAN, half a hole": "0.00 0.00 0.00 0.02 0.04 0.10 0.18 0.32 0.51 0.74 0.95 1.03 0.96 0.83 0.73 0.71 0.72 0.75 0.78 0.80 0.82 0.83 0.80 0.77 0.72 0.67 0.62 0.57 0.51 0.46 0.43 0.40 0.39 0.38 0.37 0.37 0.38 0.38 0.39 0.39 0.40", "LAK, whole hole": "0.00 0.00 0.00 0.00 0.02 0.06 0.14 0.29 0.51 0.75 0.91 0.93 0.85 0.73 0.63 0.59 0.59 0.60 0.63 0.65 0.65 0.64 0.61 0.58 0.55 0.51 0.47 0.44 0.40 0.37 0.34 0.33 0.32 0.32 0.31 0.32 0.33 0.34 0.35 0.35 0.36"}, "peaks_in_eV_(and_Mb)": {"r²SCAN, whole hole": "533.3 (0.98), 537.9 (0.68)", "r²SCAN, half a hole": "533.5 (1.03), 538.3 (0.83)", "LAK, whole hole": "533.3 (0.94), 537.8 (0.65)"}, "edge_eV": {"r²SCAN, whole hole": 531.43, "r²SCAN, half a hole": 531.28, "LAK, whole hole": 531.38}, "mean_energy_eV": {"r²SCAN, whole hole": 538.28, "r²SCAN, half a hole": 538.38, "LAK, whole hole": 538.25}}}